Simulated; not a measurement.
{"formula": "CaYSn6", "space_group": "P4/mmm", "property": "relaxed structure and formation energy", "method": {"name": "r²SCAN", "program": "dft", "known_error": "On alloys and other crystals with few anions or none in our tests, it missed measured formation enthalpies by 0.05 eV per atom and volumes by 1.5% on average. Its competing phases and elements may have used any of our builds. Put on one zero, their energies agreed within 0.13 meV per atom in nine of ten, but about one magnetic run in fifty ended in another state."}, "notes": ["A learned potential took the relaxation's first steps, and DFT finished it. No distortion of lower symmetry was looked for, except any that an order of spins or orbitals brings, so the crystal may be unstable against one.", "The values with spin–orbit coupling rest on a further run, with no atom moved. All the others leave it out.", "The hull is built from a list of measured and predicted phases of these elements, in the same method. Most of those were relaxed by a learned potential and then loosely by DFT, which in a few left the potential's cell as it was.", "In our tests the cohesive energies of 22 transition metals missed by 0.4 eV per atom on average, and a compound carries its elements' errors in proportion.", "The states at the Fermi level are averaged over about 0.1 eV.", "A label such as Sn1 counts that element's sites, in the structure's order.", "Our list of phases has no other structure of this formula, so none was compared.", "r²SCAN puts grey tin, the reference for Sn, about 0.1 eV per atom too far below white tin, the metal (against the real difference in Mehl et al., arXiv:2010.07168). So a metal's formation energy can be about 0.1 eV too high for each Sn atom, as our fit to measured intermetallics also finds, with a wide scatter. That changes its energy above the hull only where elemental Sn is a competing phase."], "values": {"formation_energy_eV_per_atom": -0.386, "energy_above_hull_meV_per_atom": 59, "cohesive_energy_eV_per_atom": 3.61, "band_gap_eV": 0.0, "states_at_fermi_level_per_eV_per_atom": 0.39, "unenhanced_sommerfeld_coefficient_mJ_per_K2_per_mol_of_atoms": 0.92, "density_g_per_cm3": 6.66, "volume_Å3_per_atom": 26.21, "magnetic_order": "none", "formation_energy_with_spin_orbit_eV_per_atom": -0.385, "band_gap_with_spin_orbit_eV": 0.0, "states_at_fermi_level_with_spin_orbit_per_eV_per_atom": 0.41, "dimensions_of_bonding": 3, "is_polar": false, "nearest_neighbours_Å": {"Ca–Sn": 3.32, "Sn–Sn": 3.32, "Y–Sn": 3.32}, "neighbours": {"Ca": "12 Sn (4 at 3.32 and 8 at 3.35 Å) [cuboctahedron]", "Y": "12 Sn (4 at 3.32 and 8 at 3.33 Å) [cuboctahedron]", "Sn1": "4 Ca at 3.32 Å and 8 Sn at 3.35 Å [cuboctahedron]", "Sn2": "4 Y at 3.32 Å and 8 Sn at 3.33 Å [cuboctahedron]", "Sn3": "8 Sn (4 at 3.32, 2 at 3.33 and 2 at 3.35 Å), 2 Y at 3.33 Å and 2 Ca at 3.35 Å"}, "lowest_mixture_of_other_formulas": [{"formula": "Y2Sn5", "space_group": "Pmmn", "share_of_atoms": 0.438, "formation_energy_eV_per_atom": -0.549, "structure_is_by_analogy": true}, {"formula": "CaSn2", "space_group": "R-3m", "share_of_atoms": 0.375, "formation_energy_eV_per_atom": -0.548, "structure_is_by_analogy": true}, {"formula": "Sn", "share_of_atoms": 0.188}], "energy_above_that_mixture_meV_per_atom": 59}, "structure": {"cell": {"a": 4.698, "c": 9.501}, "sites": [["Ca", "1a", 0, 0, 0], ["Y", "1b", 0, 0, 0.5], ["Sn", "1c", 0.5, 0.5, 0], ["Sn", "1d", 0.5, 0.5, 0.5], ["Sn", "4i", 0, 0.5, 0.2514]], "relaxed_in": "r²SCAN", "before_relaxation": {"source": "a calculated one from the Alexandria database", "space_group": "P4/mmm", "cell": {"a": 4.703, "c": 9.638}, "sites": [["Ca", "1a", 0, 0, 0], ["Y", "1b", 0, 0, 0.5], ["Sn", "1c", 0.5, 0.5, 0], ["Sn", "1d", 0.5, 0.5, 0.5], ["Sn", "4i", 0, 0.5, 0.2512]]}}, "notes_on_the_results": {"notes": ["The formation energy is relative to fcc Ca, hcp Y (ferromagnetic in r²SCAN, unlike the real metal; the moments lower that metal by about 40 meV per Y atom) and grey Sn.", "The relaxed crystal is itself among the listed phases, one from Alexandria.", "No moments survive from a start with parallel spins."]}, "run_times": {"relaxation_and_ground_state": ["The learned potential PET-MAD, first guess at the structure, which DFT may not use (8 atoms): 13 s on 4 vCPUs (AMD EPYC).", "r²SCAN single point, 4 runs (8 atoms): from 8 s (192 k-points, light settings) to 15 s (432 k-points) on 4 vCPUs (AMD EPYC), summing to 44 s.", "r²SCAN relaxation (8 atoms, 192 k-points, 5 steps): 16 s on 4 vCPUs (AMD EPYC).", "r²SCAN relaxation (8 atoms, 432 k-points, 4 steps): 9 s on 16 vCPUs (AMD EPYC).", "r²SCAN single point with band energies (8 atoms, 216 k-points, bands at 121 k-points): 9 s on 16 vCPUs (AMD EPYC).", "r²SCAN single point with density of states (8 atoms, 108 k-points, 864-point k-mesh for the density of states): 8 s on 4 vCPUs (AMD EPYC).", "r²SCAN+SOC single point with density of states (8 atoms, 108 k-points, 864-point k-mesh for the density of states): 24 s on 16 vCPUs (AMD EPYC).", "Together these used 17 vCPU-minutes."]}}